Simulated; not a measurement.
{"formula": "Tm", "space_group": "P6_3/mmc", "property": "the elastic constants, and the bulk, shear and Young's moduli", "method": {"name": "small strains, starting from the crystal as relaxed in optB86b-vdW", "program": "VASP 6.6.1", "run_in": "optB86b-vdW", "as_run": ["VASP strained the relaxed crystal, in optB86b-vdW."], "in_general": "The cell is strained slightly along each independent direction, its atoms are relaxed, and the elastic constants are read from the stresses, in the ground state's own method and magnetic order. The moduli are Hill's means for a dense polycrystal at 0 K. They say how a perfect crystal gives at first, and nothing of when it yields or breaks. Our DFT code, VASP or ABINIT gives the forces and stresses, and our own scripts fit the constants to them. Outside our DFT code they also relax the atoms, and they correct VASP's stress for its cutoff.", "caveats": ["Our PAW files hold the 4f electrons of Tm in the core, as those of a trivalent ion, so its 4f moments and levels are left out unless a method treats that shell by name."]}, "notes": ["VASP strained the relaxed crystal, in optB86b-vdW."], "values": {"bulk_modulus_in_GPa": 48, "shear_modulus_in_GPa": 32, "Young's_modulus_in_GPa": 79}, "structure": {"cell": {"a": 3.515, "c": 5.457}, "sites": [["Tm", "2c", "1/3", "2/3", 0.25]], "relaxed_in": "optB86b-vdW", "starting_structure": "a measured one from the Crystallography Open Database"}, "notes_on_the_results": {"notes": ["Elastic constants in GPa (atoms relaxed under strains of about 2%, x along a and y in the plane of a and b): C₁₁ = 91.3, C₁₂ = 28.2, C₁₃ = 25.1, C₃₃ = 96.5, C₄₄ = 31.0.", "A polycrystal, by Hill's mean: bulk modulus 48.4 GPa, shear modulus 32.0 GPa, Young's modulus 78.7 GPa, Poisson's ratio 0.23."]}, "run_times": {"this_calculation": ["The learned potential PET-OMat, finite-difference Hessian to precondition DFT's relaxation, 4 runs (2 atoms): 1 to 13 s each on 4 vCPUs (AMD EPYC), summing to 27 s.", "VASP, optB86b-vdW relaxation in a fixed cell for the elastic constants, 4 runs (2 atoms, 7,935 k-points): from 61 s (1 step) to 6.5 min (3 steps) on 16 vCPUs, summing to 11 min.", "Together these used 3.0 vCPU-hours."]}}